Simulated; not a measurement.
{"formula": "LaPdPtIn", "space_group": "P-3m1", "property": "optical response and colour of a metal", "method": {"name": "r²SCAN", "program": "dft", "known_error": "In our tests on 21 metals, its reflectance near 633 nm missed the measured one by 4 percentage points in the median, but by 19 to 28 in copper, TiN and AuAl₂, and in an earlier test by 38 in VN."}, "notes": ["The spectrum is that of independent particles, without local fields or spin–orbit coupling. The free electrons' damping isn't calculated, but taken as 0.1 eV. The transitions between bands are smeared by 0.1 eV, and their lifetimes, which would smooth peaks and dips, are left out.", "A reflectance is a flat surface's at normal incidence, and the colour is that of its mirror reflection in daylight. They and ε are means over polarisations. The film is free-standing and has that mean ε, and the sunlight is AM1.5G. The sphere is far smaller than the wavelength, and a value for a range is a mean over photon energy. The dip is the lowest clear local minimum from 390 to 750 nm, and its place is only rough.", "r²SCAN misplaces the f levels of La, so the transitions from or to them are unreliable.", "The lowest plasmon is taken as the first energy at which ε₁ rises through zero with an ε₂ under 2, or under 5 if that zero is sharp. The strongest peak of energy loss can lie far higher. Over 8 eV ε₁ often grazes zero, so the plasmon can be many eV wide, and another zero could have counted. Its energy hasn't been tested against measurement."], "values": {"unscreened_plasma_energy_of_free_electrons_eV": 4.49, "least_unscreened_plasma_energy_over_polarisations_eV": 3.19, "polarisation_of_plasmon_and_onset": "across c", "lowest_plasmon_eV": 11.78, "interband_onset_eV": null, "reflectance_percent": {"450 nm": 43, "550 nm": 38, "633 nm": 51, "650 nm": 55}, "permittivity_at_633_nm": {"ε1": -3.4, "ε2": 9.3}, "dip_in_reflectance": {"wavelength_nm": 530, "reflectance_percent": 38}, "interband_ε2": {"0.5 eV": 94, "0.75 eV": 49, "1 eV": 26, "1.25 eV": 16, "1.5 eV": 13, "2 eV": 8.9, "3 eV": 10, "5 eV": 8.0}, "plasmonic_quality_−ε1/ε2_at_633_nm": 0.37, "colour_CIELAB": {"L*": 70, "a*": 8, "b*": -1, "C*": 8}, "sunlight_absorbed_by_an_opaque_piece_percent": 40, "daylight_through_a_10_nm_film_percent": 43, "width_of_hyperbolic_range_eV": 0.0, "absorption_of_a_small_sphere_in_water_um2_per_um3": {"400 to 700 nm": 23, "700 to 1350 nm": 5.9}, "mean_interband_ε2_from_800_to_2500_nm": 34}, "structure": {"cell": {"a": 4.645, "c": 9.461}, "sites": [["La", "2d", "1/3", "2/3", 0.2441], ["Pd", "2d", "1/3", "2/3", 0.5721], ["Pt", "2d", "1/3", "2/3", 0.914], ["In", "1a", 0, 0, 0], ["In", "1b", 0, 0, 0.5]], "relaxed_in": "r²SCAN", "starting_structure": "a calculated one from the Open Quantum Materials Database"}, "ground_state": {"method": "r²SCAN", "program": "dft", "energy_above_hull_meV_per_atom": 17, "magnetic_order": "none"}, "notes_on_the_results": {"notes": ["The free electrons' plasma energy is 4.49 eV (5.0 across c and 3.2 along c). The plasmon is given for light polarised across c, where the crystal conducts best. That polarisation's ε₁ first rises through zero at 2.14 eV, but with an ε₂ of 7.3 that is too damped to count as a plasmon. The lowest zero that is sharp, or has little loss, is the plasmon at 11.78 eV.", "Up to 8 eV, the mean ε₂ of the transitions between bands has local peaks of 11 at 2.7 eV and 8.3 at 4.8 eV. For light polarised across c, the ε₂ of the transitions between bands is already over 1 at 0.3 eV, the lowest energy that is looked at, so no onset is given. A clear window, in which it stays under 1 just above the plasmon, is looked for only where the plasmon lies under 5 eV.", "At 633 nm, depending on the polarisation, it reflects 50% across c and 53% along c, a contrast of 3 points.", "Between 0.5 and 5 eV, a small sphere of it in water absorbs with its most prominent peak at 1.99 eV, where its cross-section for each volume is 26 μm² per μm³ and ε is −2.9 + 6.6i. By 5 eV that cross-section has risen further, to 56. The sphere's plasmon needs ε₁ near −3.5 and a small ε₂.", "From 5.96 eV to 6.66 eV, ε₁ is negative for one polarisation and positive for another, and that is the widest of several such stretches. But to count as hyperbolic it has to be larger in size than ε₂ in both, and no such range is 0.05 eV wide. Within that stretch it comes nearest at 6.32 eV, where ε is −2.5 + 6.0i across c and 0.70 + 5.5i along c."]}, "run_times": {"this_property": ["r²SCAN single point with independent-particle optics (8 atoms, 450 k-points, 156 bands, k·p interpolation between the k-points): 58 s on 4 vCPUs (AMD EPYC)."]}}